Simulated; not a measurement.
{"formula": "Y10RuZn3", "space_group": "P6_3/mmc", "property": "electric field gradients and quadrupole couplings", "method": {"name": "r²SCAN", "program": "dft", "known_error": "In our tests on 74 crystals, none a known magnet or with a U, 83 quadrupole couplings lay typically 10% from the measured ones, but small ones can be far off, and in four salts with nearly degenerate d orbitals Fe's Mössbauer splittings were mostly 1.6 to 3 times too large."}, "notes": ["The gradients are for atoms at rest. Vzz is the tensor's principal value of largest size. A coupling is the size of eQVzz/h, for the isotope's tabulated quadrupole moment Q (Stone, IAEA, INDC(NDS)-0833, 2021). A site's number counts its element's sites in the structure's order.", "The gradients are those of the magnetic state, whose order, uneven filling of the orbitals or slight distortion can give a site a gradient or an asymmetry that the structure's symmetry forbids. Where it makes a site's atoms differ, the largest is given. An NQR line leaves out the hyperfine field of that order, which would split it."], "caution": "Some of these results are doubtful; see the notes after them.", "structure": {"cell": {"a": 9.533, "c": 9.546}, "sites": [["Y", "2a", 0, 0, 0], ["Y", "6h", 0.542, 0.084, 0.25], ["Y", "12k", 0.2077, 0.4154, 0.0608], ["Ru", "2c", "1/3", "2/3", 0.25], ["Zn", "6h", 0.8845, 0.769, 0.25]], "relaxed_in": "r²SCAN", "starting_structure": "a guess, made by putting other elements into another crystal's structure, and relaxing or resizing it with learned potentials"}, "values": {"sites": {"Y1": {"Vzz_1e21_V_per_m2": -5.81, "asymmetry": 0.0}, "Y2": {"Vzz_1e21_V_per_m2": -0.13, "asymmetry": 0.73}, "Y3": {"Vzz_1e21_V_per_m2": -4.62, "asymmetry": 0.11}, "Ru": {"Vzz_1e21_V_per_m2": 9.92, "asymmetry": 0.0, "isotope": "101Ru", "quadrupole_coupling_size_MHz": 110, "highest_NQR_line_MHz": 33.1}, "Zn": {"Vzz_1e21_V_per_m2": 3.15, "asymmetry": 0.65, "Vzz_axis": "at right angles to c", "isotope": "67Zn", "quadrupole_coupling_size_MHz": 9.28, "highest_NQR_line_MHz": 2.6}}}, "ground_state": {"method": "r²SCAN", "program": "dft", "energy_above_hull_meV_per_atom": 14, "magnetic_order": "ferromagnetic", "kind_of_order_is_decided_in_this_method": false}, "notes_on_the_results": {"notes": ["At Y1, Y2, Y3 and Ru, a coarser mesh of k-points may change the gradient by up to a quarter, or by 0.04 × 10²¹ V/m² where it is small.", "The remaining notes are on the crystal's structure and ground state.", "The magnetic order is undecided, since the lowest states are too close to rank with confidence. DFT often gives a metal weak moments that the real one lacks, so this one's may not be real."]}, "run_times": {"this_property": ["r²SCAN single point with electric field gradients, 2 runs (28 atoms, spin-polarised): 39 s (5×5×5 k-mesh) and 75 s (6×6×6 k-mesh) on 16 vCPUs (AMD EPYC)."]}}